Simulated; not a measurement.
{"formula": "Rh2VSi", "space_group": "I4/mmm", "property": "relaxed structure and formation energy", "method": {"name": "r²SCAN", "program": "dft", "known_error": "On magnetic metals in our tests, it missed measured formation enthalpies by 0.08 eV per atom and volumes by 2% on average. Its competing phases and elements may have used any of our builds. Put on one zero, their energies agreed within 0.13 meV per atom in nine of ten, but about one magnetic run in fifty ended in another state."}, "notes": ["A learned potential took the relaxation's first steps, and DFT finished it. No distortion of lower symmetry was looked for, except any that an order of spins or orbitals brings, so the crystal may be unstable against one.", "The hull is built from a list of measured and predicted phases of these elements, in the same method. Most of those were relaxed by a learned potential and then loosely by DFT, which in a few left the potential's cell as it was.", "In our tests the cohesive energies of 22 transition metals missed by 0.4 eV per atom on average, and a compound carries its elements' errors in proportion.", "The states at the Fermi level are averaged over about 0.1 eV.", "The formation energy is relative to fcc Rh, bcc V and diamond Si.", "r²SCAN can give a metal moments that are too large, or that the real one lacks, and can choose the wrong order."], "values": {"formation_energy_eV_per_atom": -0.681, "energy_above_hull_meV_per_atom": 32, "cohesive_energy_eV_per_atom": 5.74, "band_gap_eV": 0.0, "states_at_fermi_level_per_eV_per_atom": 0.61, "unenhanced_sommerfeld_coefficient_mJ_per_K2_per_mol_of_atoms": 1.45, "density_g_per_cm3": 9.02, "volume_Å3_per_atom": 13.11, "magnetic_order": "antiferromagnetic", "kind_of_order_is_decided_in_this_method": true, "net_moment_μB_per_formula_unit": 0.0, "dimensions_of_bonding": 3, "is_polar": false, "nearest_neighbours_Å": {"Rh–Si": 2.61, "Rh–V": 2.61}, "neighbours": {"Rh": "4 V at 2.61 Å, 4 Si at 2.61 Å and 4 Rh at 2.74 Å [cuboctahedron]", "V": "8 Rh at 2.61 Å and 4 Si at 2.74 Å [cuboctahedron]", "Si": "8 Rh at 2.61 Å and 4 V at 2.74 Å [cuboctahedron]"}, "shortest_distances_of_other_pairs_Å": {"V–V": 3.87, "Si–Si": 3.87}, "lowest_mixture_of_other_formulas": [{"formula": "V5Rh6Si", "space_group": "Immm", "share_of_atoms": 0.429, "formation_energy_eV_per_atom": -0.566, "structure_is_by_analogy": true}, {"formula": "Rh3Si2", "space_group": "P-3m1", "share_of_atoms": 0.357, "formation_energy_eV_per_atom": -0.858, "structure_is_from": "the Materials Project"}, {"formula": "VRhSi", "space_group": "Pnma", "share_of_atoms": 0.214, "formation_energy_eV_per_atom": -0.763, "structure_is_by_analogy": true}], "energy_above_that_mixture_meV_per_atom": 32}, "structure": {"cell": {"a": 3.873, "c": 6.992}, "sites": [["Rh", "4d", 0, 0.5, 0.25], ["V", "2a", 0, 0, 0], ["Si", "2b", 0, 0, 0.5]], "relaxed_in": "r²SCAN", "before_relaxation": {"source": "a calculated one from the Alexandria database", "space_group": "I4/mmm", "cell": {"a": 3.885, "c": 7.112}, "sites": [["Rh", "4d", 0, 0.5, 0.25], ["V", "2a", 0, 0, 0], ["Si", "2b", 0, 0, 0.5]]}}, "notes_on_the_results": {"notes": ["Learned potentials relaxed some other structures of this formula and put them higher, and DFT didn't calculate them. The nearest is in space group Fm-3m, and is estimated to lie about 120 meV per atom higher.", "The relaxed crystal is itself among the listed phases, one built by analogy."]}, "run_times": {"relaxation_and_ground_state": ["The learned potential PET-OMat, first guess at the structure, which DFT may not use (4 atoms): 11 s on 4 vCPUs (Intel Xeon).", "r²SCAN single point, 10 runs: from 7 s (4 atoms, 800 k-points, light settings) to 46 s (16 atoms, 200 k-points, spin-polarised, light settings) on 4 vCPUs (Intel Xeon), summing to 3.1 min.", "r²SCAN single point, 6 runs (spin-polarised): from 5 s (8 atoms, 500 k-points, light settings) to 49 s (8 atoms, 2,304 k-points) on 16 vCPUs, summing to 2.2 min.", "r²SCAN relaxation (4 atoms, 800 k-points, spin-polarised, 5 steps): 20 s on 4 vCPUs (Intel Xeon).", "r²SCAN relaxation, 3 runs (spin-polarised, 4 steps): from 6 s (4 atoms, 4,000 k-points) to 12 s (8 atoms, 2,304 k-points) on 16 vCPUs (AMD EPYC), summing to 25 s.", "r²SCAN single point with band energies (16 atoms, 1,152 k-points, bands at 123 k-points, spin-polarised): 55 s on 16 vCPUs (Intel Xeon).", "Together these used 71 vCPU-minutes."]}}